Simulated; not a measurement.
{"formula": "TiF", "space_group": "P3m1", "property": "optical response and colour of a metal", "method": {"name": "r²SCAN+U+rVV10 (U = 1.4 eV on Ti)", "program": "dft", "known_error": "In our tests on 21 metals, its reflectance near 633 nm missed the measured one by 4 percentage points in the median, but by 19 to 28 in copper, TiN and AuAl₂, and in an earlier test by 38 in VN."}, "notes": ["The spectrum is that of independent particles, without local fields or spin–orbit coupling. The free electrons' damping isn't calculated, but taken as 0.1 eV. The transitions between bands are smeared by 0.1 eV, and their lifetimes, which would smooth peaks and dips, are left out.", "A reflectance is a flat surface's at normal incidence, and the colour is that of its mirror reflection in daylight. They and ε are means over polarisations. The film is free-standing and has that mean ε, and the sunlight is AM1.5G. The sphere is far smaller than the wavelength, and a value for a range is a mean over photon energy. The dip is the lowest clear local minimum from 390 to 750 nm, and its place is only rough.", "These are the figures of the magnetic order that is given, and can change much with that order. The plasma energy and colour can be far off if the moments are false. Local fields would change ε most for light polarised perpendicular to its layers.", "The remaining notes are on the crystal's structure and ground state.", "r²SCAN+U+rVV10 can choose the wrong magnetic order, or give one to a crystal that really has none.", "A U can give moments to a compound with one d electron that really has none, as it does the metal SrVO₃, and VO₂, whose ions really pair."], "caution": "Some of these results are doubtful; see the notes after them.", "values": {"unscreened_plasma_energy_of_free_electrons_eV": null, "polarisation_of_plasmon_and_onset": "none, as they are those of the mean ε", "lowest_plasmon_eV": null, "interband_onset_eV": null, "reflectance_percent": {"450 nm": 34, "550 nm": 29, "633 nm": 41, "650 nm": 41}, "permittivity_at_633_nm": {"ε1": 3.5, "ε2": 11}, "dip_in_reflectance": {"wavelength_nm": 540, "reflectance_percent": 28}, "interband_ε2": {"0.5 eV": 9.3, "0.75 eV": 6.5, "1 eV": 5.4, "1.25 eV": 5.6, "1.5 eV": 17, "2 eV": 10, "3 eV": 11, "5 eV": 3.8}, "colour_CIELAB": {"L*": 63, "a*": 12, "b*": -2, "C*": 12}, "sunlight_absorbed_by_an_opaque_piece_percent": 63, "daylight_through_a_10_nm_film_percent": 50, "width_of_hyperbolic_range_eV": 0.0, "absorption_of_a_small_sphere_in_water_um2_per_um3": {"400 to 700 nm": 17, "700 to 1350 nm": 3.6}, "mean_interband_ε2_from_800_to_2500_nm": 7.8}, "structure": {"cell": {"a": 2.969, "c": 7.113}, "sites": [["Ti", "1a", 0, 0, 0], ["Ti", "1b", "1/3", "2/3", 0.3293], ["F", "1a", 0, 0, 0.5045], ["F", "1c", "2/3", "1/3", 0.8288]], "relaxed_in": "r²SCAN+U+rVV10 (U = 1.4 eV on Ti)", "starting_structure": "a calculated one from the Alexandria database"}, "ground_state": {"method": "r²SCAN+U+rVV10", "program": "dft", "energy_above_hull_meV_per_atom": 319, "magnetic_order": "ferrimagnetic", "kind_of_order_is_decided_in_this_method": false}, "notes_on_the_results": {"notes": ["In this method it is a semimetal, whose few free carriers depend on how the Fermi level is smeared. Their plasma energy comes out about 0.6 eV (0.8 across c and 0.0 along c), which is too rough to count as a value, and the plasmon gets none either.", "Up to 8 eV, the mean ε₂ of the transitions between bands has local peaks of 17 at 1.6 eV, 11 at 3.0 eV, 10 at 3.8 eV and 3.4 at 6.6 eV. It is already over 1 at 0.3 eV, the lowest energy that is looked at, so no onset is given.", "Between 0.5 and 5 eV, a small sphere of it in water absorbs with its most prominent peak at 3.96 eV, where its cross-section for each volume is 59 μm² per μm³ and ε is −1.0 + 6.0i for the polarisation that absorbs most. By 5 eV that cross-section has risen further, to 98. The sphere's plasmon needs ε₁ near −3.5 and a small ε₂.", "From 6.68 eV to 7.33 eV, ε₁ is negative for one polarisation and positive for another, and that is the widest of several such stretches. But to count as hyperbolic it has to be larger in size than ε₂ in both, and no such range is 0.05 eV wide. Within that stretch it comes nearest at 7.00 eV, where ε is −0.82 + 2.2i across c and 1.9 + 0.75i along c.", "The remaining notes are on the crystal's structure and ground state.", "Another structure of this formula, one from Alexandria in space group C2/m, lies 35 meV per atom below the crystal.", "The lowest calculated mixture of competing phases rests on the fitted energy of Ti, with which that metal's compounds are usually off by 0.1 eV for each of its atoms, and seldom by over 0.3. Alloys and other metal-rich compounds of Ti are left out in r²SCAN+U+rVV10, and one of them might lower the mixture.", "Its opposed Ti moments are equal, as in an antiferromagnet, and it counts as ferrimagnetic only because no symmetry relates their sites.", "The crystal comes out as a metal with its U, which suits insulators: a U favours moments, and an order of charges or orbitals that would open a gap can be missed."]}, "run_times": {"this_property": ["r²SCAN+U+rVV10 single point with independent-particle optics (4 atoms, 4,608 k-points, 48 bands, k·p interpolation between the k-points, spin-polarised): 45 s on 16 vCPUs (Intel Xeon)."]}}